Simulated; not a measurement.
{"formula": "K6PaO6", "space_group": "R-3", "property": "relaxed structure and formation energy", "method": {"name": "r²SCAN", "program": "dft", "known_error": "On compounds of Pa to Cm in our tests, with or without rVV10, it missed over 50 measured formation enthalpies by 0.07 to 0.08 eV per atom and 147 volumes by 2.2% on average. Its competing phases and elements may have used any of our builds. Put on one zero, their energies agreed within 0.13 meV per atom in nine of ten, but about one magnetic run in fifty ended in another state."}, "notes": ["A learned potential took the relaxation's first steps, and DFT finished it. No distortion of lower symmetry was looked for, except any that an order of spins or orbitals brings, so the crystal may be unstable against one.", "The values with spin–orbit coupling rest on a further run, with no atom moved and the spins started along c. All the others leave it out. With Pa to Cm we haven't tested the coupling's effect on the formation energy against measurement, and it can differ much between functionals and between programs.", "The hull is built from a list of measured and predicted phases of these elements, in the same method. Most of those were relaxed by a learned potential and then loosely by DFT, which in a few left the potential's cell as it was.", "In our tests the cohesive energies of Th to Cm missed by up to 1 eV per atom.", "The formation energy is relative to bcc K, tetragonal Pa and O₂ molecules.", "Our list of phases has no other structure of this formula, so none was compared.", "Few compounds of Pa have been made, so a missing competing phase is likelier than usual.", "Protactinium has no stable isotope, so this crystal is radioactive.", "Its two gaps alone don't show whether spin–orbit coupling has inverted the bands.", "By the formula's charges, its anions' p bands have holes, which r²SCAN tends to spread too far. A real crystal would probably trap those, on single anions or between two, and so have a wider gap.", "r²SCAN can choose the wrong magnetic order, or give one to a crystal that really has none."], "caution": "Some of these results are doubtful; see the notes after them.", "structure": {"cell": {"a": 10.199, "c": 8.385}, "sites": [["K", "18f", 0.0463, 0.2603, 0.6624], ["Pa", "3a", 0, 0, 0], ["O", "18f", 0.037, 0.1867, 0.1551]], "relaxed_in": "r²SCAN", "before_relaxation": {"source": "a guess, made by putting other elements into another crystal's structure, and relaxing or resizing it with learned potentials", "space_group": "R-3", "cell": {"a": 10.078, "c": 8.712}, "sites": [["K", "18f", 0.0446, 0.2559, 0.6687], ["Pa", "3a", 0, 0, 0], ["O", "18f", 0.0401, 0.1922, 0.1464]]}}, "values": {"formation_energy_eV_per_atom": -2.087, "energy_above_hull_meV_per_atom": 23, "cohesive_energy_eV_per_atom": 4.28, "band_gap_eV": 0.14, "gap_is_direct": false, "least_direct_gap_eV": 0.17, "density_g_per_cm3": 3.7, "volume_Å3_per_atom": 19.37, "magnetic_order": "ferromagnetic", "kind_of_order_is_decided_in_this_method": false, "net_moment_μB_per_formula_unit": 1.0, "formation_energy_with_spin_orbit_eV_per_atom": -2.112, "band_gap_with_spin_orbit_eV": 0.11, "dimensions_of_bonding": 3, "is_polar": false, "nearest_neighbours_Å": {"Pa–O": 2.18, "K–O": 2.64}, "neighbours": {"K": "5 O at 2.64 to 2.94 Å", "Pa": "6 O at 2.18 Å [PaO₆ octahedron]", "O": "1 Pa at 2.18 Å and 5 K at 2.64 to 2.94 Å"}, "shortest_distances_of_other_pairs_Å": {"K–K": 3.35, "K–Pa": 3.69}, "lowest_mixture_of_other_formulas": [{"formula": "K5PaO5", "space_group": "C2/m", "share_of_atoms": 0.846, "formation_energy_eV_per_atom": -2.278, "structure_is_from": "Alexandria"}, {"formula": "K2O2", "space_group": "Cmce", "share_of_atoms": 0.154, "formation_energy_eV_per_atom": -1.18, "structure_is_from": "the Materials Project"}], "energy_above_that_mixture_meV_per_atom": 23}, "notes_on_the_results": {"notes": ["The relaxed crystal is itself among the listed phases, one built by analogy with a form of Li₆UO₆.", "The magnetic order is undecided, since a rougher run with opposed spins, which are slight within the atomic spheres, ended near or below parallel spins and wasn't followed up.", "The band gap is indirect, from the zone-boundary point k = (0.5, 0.5, 0) to a point near k = (0, 0, 0.44). Both edges of the gap belong to the minority spin. The least direct gap within one spin lies at a point near k = (0.12, −0.04, 0.54). Here k is in the reciprocal axes of the conventional cell."]}, "run_times": {"relaxation_and_ground_state": ["The learned potential PET-MAD, first guess at the structure, which DFT may not use (13 atoms): 13 s on 4 vCPUs (Intel Xeon).", "r²SCAN single point, 5 runs (13 atoms): from 11 s (4×4×4 k-mesh, spin-polarised, light settings) to 21 s (54 k-points, spin-polarised) on 4 vCPUs (Intel Xeon), summing to 79 s.", "r²SCAN single point, 4 runs: from 5 s (26 atoms, 3×3×3 k-mesh, spin-polarised, light settings) to 14 s (13 atoms, 350 k-points) on 16 vCPUs, summing to 38 s.", "r²SCAN relaxation, 3 runs (13 atoms): from 9 s (160 k-points, 2 steps) to 23 s (160 k-points, spin-polarised, 7 steps) on 16 vCPUs, summing to 46 s.", "r²SCAN single point with band energies, 2 runs (13 atoms, 160 k-points, spin-polarised): 20 s (bands at 35 k-points) and 30 s (bands at 91 k-points) on 16 vCPUs (Intel Xeon).", "r²SCAN single point with band energies (13 atoms, 54 k-points, bands at 16 k-points, spin-polarised): 26 s on 4 vCPUs (Intel Xeon).", "r²SCAN+SOC single point with band energies, 2 runs (13 atoms, 54 k-points): 13 s (bands at 16 k-points) and 33 s (with a search for the band edges over many further k-points) on 16 vCPUs.", "Together these used 56 vCPU-minutes."]}}